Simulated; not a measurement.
{"formula": "PbF2", "space_group": "Fm-3m", "property": "the optical frequencies, with the atoms that move in each", "method": {"name": "lattice dynamics at Γ, starting from the crystal as relaxed in MS2", "program": "VASP 6.6.1", "run_in": "MS2", "as_run": ["VASP calculated the vibrations at Γ from displacements in MS2, for the relaxed crystal."], "in_general": "The harmonic frequencies at the zone centre of the primitive cell are calculated in the ground state's own method and magnetic order, for a metal or an insulator. They leave out the longitudinal shift, anharmonicity and the rest of the zone, so they can't show that a crystal is stable. Against 15 or more crystals' measurements, r²SCAN's and HSE06's highest frequency was typically 2 or 3% off, more if soft. Our DFT code gives the force constants, or VASP the forces on displaced atoms, from which our own scripts take them. The scripts impose the crystal's symmetry and the acoustic sum rule, and find the modes."}, "notes": ["VASP calculated the vibrations at Γ from displacements in MS2, for the relaxed crystal."], "structure": {"cell": {"a": 5.903}, "sites": [["Pb", "4a", 0, 0, 0], ["F", "8c", 0.25, 0.25, 0.25]], "relaxed_in": "MS2", "starting_structure": "a measured one from the Crystallography Open Database"}, "values": {"lowest_optical_vibration_at_Γ_in_cm⁻¹": 105, "highest_vibration_at_Γ_without_the_longitudinal_shift_in_cm⁻¹": 249}, "notes_on_the_results": {"notes": ["Optical vibrations at Γ in cm⁻¹, each with the element that has the largest share of its kinetic energy: 105 (×3, 85% F), 249 (×3, 100% F). In a polar crystal these are the transverse frequencies.", "Each element's frequency in cm⁻¹, if one of its atoms moved in every primitive cell, all in step, with the other atoms held, as a root mean square over sites and directions: Pb 41 and F 189. The root mean square of all the frequencies at Γ, with the three acoustic ones as zero, is 156 cm⁻¹."]}, "run_times": {"this_calculation": ["VASP, MS2 forces in one displaced cell for Γ phonons, 2 runs (3 atoms, 6×6×6 k-mesh): 18 to 33 s each on 16 vCPUs (AMD EPYC)."]}}